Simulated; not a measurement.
{"material": "amorphous Sb₁₃Se₄₈Te₃₉", "nominal_atomic_percent": {"Sb": 13.0, "Se": 48.0, "Te": 39.0}, "how_its_cells_were_made": "A learned potential (a NEP) cooled 6 melts of about 100 atoms (starting temperature 1200 K) at 0.7 K/ps, under 0.3 GPa, and another, PET-MAD, annealed them. VASP, in r²SCAN+rVV10 without spin, then relaxed each glass's atoms and volume at 0 K. The melts were cooled under a load, which was chosen to bring six trial glasses near their measured densities. So fast a quench leaves more disorder than a real glass has, and the composition may really crystallise or unmix.", "cell": "Number 1 of 6. One cell's values scatter about the glass's.", "atoms_in_the_cell": {"Sb": 12, "Se": 47, "Te": 38}, "structure": {"method": "A learned potential's quench, last relaxed in r²SCAN+rVV10 by our DFT code.", "cubic_cell_side_angstrom": 14.654, "positions_angstrom": {"Sb": [[7.81, 3.05, 13.28], [9.14, 12.66, 1.27], [10.26, 0.22, 12.8], [11.23, 3.41, 10.82], [10.1, 6.07, 3.99], [13.49, 8.73, 3.45], [13.46, 4.1, 4.15], [8.4, 3.49, 7.95], [1.65, 10.09, 5.6], [2.46, 9.89, 1.55], [8.98, 9.96, 4.34], [11.23, 0.71, 6.84]], "Se": [[14.55, 0.12, 6.22], [4.74, 2.94, 13.59], [12.06, 8.54, 0.21], [7.67, 14.14, 8.04], [8.5, 1.11, 6.53], [5.86, 3.34, 8.4], [3.14, 12.22, 14.62], [5.4, 13.35, 4.96], [1.68, 12.07, 3.87], [1.28, 8.71, 14.14], [10.43, 12.77, 9.17], [11.03, 12.75, 6.89], [0.26, 11.25, 2.05], [7.61, 6.15, 13.63], [3.54, 10.33, 11.5], [7.81, 3.78, 1.19], [7.55, 4.75, 5.57], [9.75, 8.25, 2.51], [8.44, 10.25, 8.79], [1.02, 5.04, 2.92], [2.96, 12.78, 6.78], [9.47, 1.74, 9.98], [11.67, 5.12, 1.61], [10.63, 2.79, 13.45], [5.4, 13.63, 11.96], [0.11, 14.13, 14.57], [1.97, 1.43, 8.67], [7.78, 0.42, 13.66], [10.54, 11.8, 3.27], [5.37, 5.66, 5.92], [9.63, 5.52, 10.62], [0.47, 4.21, 6.19], [13.72, 10.14, 5.83], [1.39, 8.13, 3.77], [10.6, 9.26, 6.24], [0.75, 11.65, 11.72], [13.89, 6.04, 9.71], [14.26, 3.04, 14.39], [11.66, 0.74, 4.26], [4.57, 8.47, 14.36], [13.84, 3.18, 7.86], [11.22, 13.94, 0.47], [9.21, 7.28, 6.28], [5.09, 9.77, 6.04], [8.89, 11.98, 12.35], [10.8, 3.62, 5.76], [12.6, 6.56, 4.89]], "Te": [[2.29, 14.56, 1.12], [13.76, 8.11, 7.94], [4.69, 2.66, 3.5], [3.47, 2.31, 11.39], [6.12, 10.78, 2.42], [3.19, 7.69, 8.26], [12.49, 11.8, 10.44], [4.3, 5.61, 13.96], [0.84, 14.18, 12.05], [13.64, 6.64, 1.11], [13.33, 6.95, 12.03], [13.54, 13.62, 4.14], [5.69, 12.1, 14.64], [5.41, 7.79, 4.49], [11.8, 4.75, 7.91], [0.64, 12.91, 7.81], [10.08, 6.45, 12.97], [13.88, 10.18, 13.8], [5.72, 1.35, 10.08], [9.43, 2.24, 2.3], [1.68, 3.17, 1.26], [5.44, 5.92, 11.41], [7.08, 11.86, 10.55], [5.6, 0.75, 1.71], [3.03, 5.54, 9.92], [3.95, 12.46, 10.16], [13.17, 0.29, 10.81], [1.19, 9.33, 9.29], [2.59, 1.33, 4.66], [6.87, 8.44, 0.92], [3.79, 0.73, 7.18], [11.47, 9.12, 10.36], [6.79, 8.32, 8.96], [9.65, 9.41, 12.5], [7.86, 14.65, 3.14], [0.08, 4.34, 12.29], [5.91, 9.06, 11.54], [6.87, 11.97, 6.42]]}}, "density": {"method": "The volume that VASP's r²SCAN+rVV10 gave after the learned potential's quench.", "known_error": "It was about 4% under the measured density in 32 chalcogenide glasses and films.", "g_per_cm3": 5.29}, "thermal_conductivity": {"method": "Calculated by the harmonic theory of Allen and Feldman, in r²SCAN+rVV10 without spin, by our plane-wave PAW DFT code. That relaxed the cell's atoms again at its volume, to 0.003 eV/Å, and found its force constants by perturbation theory, at 300 eV and Γ. They were interpolated to 4×4×4 wavevectors. The long-ranged forces of the Born charges are left out in this cell, where the filled and empty levels at that k-point, which may be a defect's, lie within 0.5 eV, and the levels there are smeared by 0.05 eV. A mode's diffusivity sums its couplings to the others by the heat flux, and we gave that sum's delta function a Gaussian's standard deviation of 0.3 meV, which is four spacings of the lower half of the modes. The modes have Bose–Einstein statistics, and the structure is frozen at every temperature. Anharmonicity, the long free paths of sound waves, any electrons' heat and a film's interfaces are left out.", "known_error": "It usually reads low, and it failed its check on changes. For about 35 chalcogenide glasses and films at room temperature, it gave a median of about 0.75 of the measured value, and 0.6 to 1.15 for eight in ten. Most bulk selenides read about 0.7, as did Ge₂Sb₂Te₅, the best-measured film, while one laboratory's films and two Te-rich glasses mostly read high. It followed the changes among bulk Ge–Ga–Se glasses, but among like tellurides it did worse than assuming none. Other temperatures are unchecked, and many such glasses soften or crystallise below 600 K.", "cautions": ["Some of these results are doubtful; see the notes after them."], "at_300_k_w_per_m_k": 0.151, "along_x_y_and_z_at_300_k_w_per_m_k": [0.135, 0.176, 0.144], "by_temperature_w_per_m_k": {"100 K": 0.142, "150 K": 0.147, "200 K": 0.15, "250 K": 0.151, "300 K": 0.151, "400 K": 0.152, "500 K": 0.152, "600 K": 0.152}, "notes_on_the_results": {"cautions": ["In this cell, some interpolated modes away from Γ are imaginary, and are left out."]}}, "run_times": ["r²SCAN+rVV10 relaxation, perturbation theory and Allen–Feldman sums in our DFT code (97 atoms): 1,056 s on 16 vCPUs (AMD EPYC)."]}